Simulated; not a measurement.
{"formula": "Sc9Ga3O2", "space_group": "P-3m1", "property": "Bader charges", "method": {"name": "r²SCAN, with Bader's analysis of the density", "program": "our DFT code", "known_error": "In our tests on over 100 crystals, our DFT code's and VASP's mean charges of an element differed by 0.01 e in the median, and by about 0.3 e at most, in perchlorates, where our DFT code's match a calculation with all the electrons."}, "notes": ["Sites are numbered by element in the order of the structure's list, and are given only where an element's atoms differ by 0.05 e or more.", "A Bader charge is not an oxidation state: in a salt it's usually smaller, and in an alloy it also counts how the atoms share the space.", "Our own script averages the atoms' charges, and gives any maximum of the density on a bond between two like atoms of a non-metal or metalloid to those atoms.", "Electrons between the atoms, as in an electride, count as an atom's unless the density has a maximum there.", "The remaining notes are on the crystal's structure and ground state.", "r²SCAN can give a metal moments that are too large, or that the real one lacks, and can choose the wrong order."], "values": {"mean_charges_e": {"Sc": 1.22, "Ga": -2.38, "O": -1.61}, "charges_of_unlike_sites_e": {"Sc1": 1.37, "Sc2": 1.14}, "mean_basin_volumes_Å3": {"Sc": 13.3, "Ga": 33.9, "O": 11.9}, "electrons_outside_the_atoms_per_formula_unit": 0.59}, "structure": {"cell": {"a": 6.168, "c": 7.554}, "sites": [["Sc", "3e", 0.5, 0, 0], ["Sc", "6i", 0.1656, 0.8344, 0.3342], ["Ga", "1a", 0, 0, 0], ["Ga", "2d", "1/3", "2/3", 0.6666], ["O", "2d", "1/3", "2/3", 0.163]], "relaxed_in": "r²SCAN", "starting_structure": "a calculated one from the Alexandria database"}, "ground_state": {"method": "r²SCAN", "program": "our DFT code", "energy_above_hull_meV_per_atom": 23, "magnetic_order": "ferromagnetic"}, "notes_on_the_results": {"notes": ["The density has maxima away from the nuclei, whose 0.59 electrons per formula unit belong to no atom."]}, "run_times": {"this_property": ["Our DFT code, r²SCAN single point with Bader charges (14 atoms, 486 k-points, spin-polarised): 66 s on 16 vCPUs (AMD EPYC)."]}}